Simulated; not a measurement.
{"formula": "Fe(H2PO2)3", "space_group": "R-3", "property": "effective masses", "method": {"name": "r²SCAN+rVV10 without spin–orbit coupling or phonons, as the bare bands' conductivity masses, averaged over each edge's carriers at 300 K", "program": "The DFT code and BoltzTraP2 26.3.1", "known_error": "We have no test on magnets or on bands as narrow as its electrons' and holes', whose masses depend strongly on the functional, and whose real carriers often hop as small polarons."}, "notes": ["A carrier's mass is the harmonic mean over directions.", "The distance to the next band is the least at one k-point, among the states within 0.1 eV of the edge.", "A density-of-states mass is that of one band with both spins which would hold as many carriers.", "The moments are held in their order, which a real crystal may have lost at 300 K. Another order, even of nearly the same energy, can halve or double a heavy mass.", "Values are capped at 50 mₑ. A heavier mass is only rough, and the interpolation's noise can make it far too light.", "Coordinates of k are in the reciprocal axes of the conventional cell.", "The remaining notes are on the crystal's structure and ground state.", "Without a U, the gap in r²SCAN+rVV10 of a compound with moments on an open d shell can be several times too narrow.", "r²SCAN+rVV10 can choose the wrong magnetic order, or give one to a crystal that really has none."], "caution": "Some of these results are doubtful; see the notes after them.", "structure": {"cell": {"a": 10.761, "c": 9.707}, "sites": [["Fe", "3a", 0, 0, 0], ["Fe", "3b", 0, 0, 0.5], ["H", "18f", 0, 0.3409, 0.4187], ["H", "18f", 0.0698, 0.5049, 0.9046], ["P", "18f", 0.0129, 0.8057, 0.2461], ["O", "18f", 0.0432, 0.1702, 0.6182], ["O", "18f", 0.0538, 0.1739, 0.8839]], "relaxed_in": "r²SCAN+rVV10", "starting_structure": "a measured one from the Crystallography Open Database"}, "values": {"electron_mass_mₑ": "over 50", "electron_masses_by_direction_mₑ": {"in the ab plane": 46, "along c": "over 50"}, "electron_density_of_states_mass_mₑ": 22, "effective_density_of_conduction_states_at_300_K_per_cm3": 2.5e+21, "conduction_bottom_at": "zone-boundary point k = (0.5, 0.5, 0)", "distance_to_the_next_conduction_band_of_its_spin_eV": 0.0, "distance_to_the_conduction_bottom_of_the_other_spin_eV": 0.04, "hole_mass_mₑ": 5.9, "hole_masses_by_direction_mₑ": {"in the ab plane": 6.2, "along c": 5.6}, "hole_density_of_states_mass_mₑ": 7.7, "effective_density_of_valence_states_at_300_K_per_cm3": 5.4e+20, "valence_top_at": "zone-boundary point k = (0, 1, 0.5)", "distance_to_the_next_valence_band_of_its_spin_eV": 0.0, "distance_to_the_valence_top_of_the_other_spin_eV": 0.03}, "ground_state": {"method": "r²SCAN+rVV10", "program": "dft", "energy_above_hull_meV_per_atom": 107, "magnetic_order": "ferrimagnetic"}, "notes_on_the_results": {"notes": ["Electrons, whose edge lies at the zone-boundary point k = (0.5, 0.5, 0): 45.9 mₑ in the ab plane and 62 along c, with a harmonic mean of 50. Their density-of-states mass, that of one band with both spins which would hold as many carriers as all their valleys do, is 21.7 mₑ. At the edge's own wavevector, the next band of its spin lies 0.05 eV higher. Among the states within 0.1 eV of the edge, that vertical distance falls to zero. The other spin's edge lies about 0.04 eV higher.", "Two bands of one spin meet at the valence top.", "HSE06 puts the valence top at zone-boundary point k = (0.5, 0, 0.5), so the holes' masses may differ from these.", "The gap of these bands, 2.24 eV, is well under HSE06's, 4.10, but HSE06 can overstate the gaps of such compounds, so either may be the nearer.", "The remaining notes are on the crystal's structure and ground state.", "Its volume ends 8% smaller than in the measured structure from which it began. The calculation leaves out thermal and zero-point expansion.", "Its opposed Fe moments are equal, as in an antiferromagnet, and it counts as ferrimagnetic only because no symmetry relates their sites."]}, "run_times": {"this_property": ["r²SCAN+rVV10 single point with band energies, 5 runs (32 atoms, 144 k-points, spin-polarised): from 19 s (bands at 32 k-points) to 90 s (bands at 320 k-points) on 16 vCPUs (AMD EPYC), summing to 4.4 min.", "BoltzTraP2, band interpolation and Boltzmann transport (32 atoms, 10 bands, 343 irreducible k-points): 5 s on 4 vCPUs (Intel Xeon).", "Together these used 70 vCPU-minutes."]}}